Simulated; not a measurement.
{"property": "capture of carriers at a defect's level", "host": "wurtzite GaN", "formula": "GaN", "space_group": "P6_3mc", "defect": "As on a site of N next to F on a site of N", "symbol": "As_N–F_N", "level": "(+1/0)", "series": ["Capture at the levels of As_N–F_N in wurtzite GaN", "Capture at the (+1/0) level of As_N in wurtzite GaN, alone and with a neighbouring defect", "Capture at the (+1/0) level of F_N in wurtzite GaN, alone and with a neighbouring defect"], "method": "Every value is calculated by DFT, and not measured, in our plane-wave PAW DFT code. Each is under its method's name: the screened hybrid HSE06; DD-r²SCAN, which is r²SCAN with a share of 1/ε∞ = 0.184 of unscreened exact exchange; the middle-range hybrid HISS; or plain r²SCAN, whose gap is too narrow. The cell has 156 sites, on r²SCAN's lattice, with one mean-value k-point and smooth cutoffs centred on 510 eV (HSE06 and HISS) and 570 eV (DD-r²SCAN and r²SCAN). Each charge's start came from a search of many sites, shapes and spins in r²SCAN and HSE06, on an earlier build. HSE06 relaxed those starts. To find two states that a downhill path joins, one charge's structure is then given the other charge and relaxed. Each method relaxed both states at those spins, and followed each along the line through the minima, with closed shells kept unpolarised. Lower electronic states were searched for at both minima's structures, and not at the other points. The points take a looser SCF tolerance than the default, which moved a test's energy by under 0.2 meV. Where the carrier leaves its orbital on the defect, the difference of the two curves is extended as a straight line. Levels have Kumagai and Oba's correction (Phys. Rev. B 89, 195205), and count from that method's own band edges. The ions beyond the cell are added, as a second vibration that a point charge displaces, to the relaxation energies, Huang–Rhys factors, light, barriers and cross-sections. Cross-sections follow Alkauskas, Yan and Van de Walle (Phys. Rev. B 90, 075202), on each method's anharmonic curves. All take HSE06's electron–phonon coupling with the bands within 26 meV of the edge, uncorrected for the cell's charge, and a point charge's Sommerfeld factor at HSE06's harmonic mean mass. That analysis is by our own code. There is no spin–orbit coupling, dispersion term, vibrational entropy or narrowing of the gap by vibrations.", "lab_check": {"result": "This kind missed most of the marks that were set before it was compared with measurements. Only its levels passed. The figures are HSE06's, mostly for Si, Ge and GaN, and no gate oxide or silicon nitride was checked.", "levels": "Passed in HSE06 and DD-r²SCAN, and missed in the other two. 55 of 57 were found, and missed by 0.13 eV on average (10% of the gap), and by up to 0.67. DD-r²SCAN's missed by 0.13, HISS's by 0.18 and r²SCAN's by 0.28. Differences within a host missed by 0.14 eV, which is 90% of their mean size, though those over 0.2 eV had the right sign in 93% of pairs. The only three in oxides (Ga₂O₃ and ZnO) were all about 0.4 eV too shallow (34 to 71% of their depth). HSE06's gaps of GaN and AlN are 8% too narrow, and the other hybrids' 5 to 16% too wide. Oxides' gaps may be further off.", "relaxation_energies": "Missed. 20 were too large by 0.17 eV on average (53% of the measured mean), as an offset and not a factor, and the other hybrids' were larger still. In GaN about 0.07 eV of that comes from how the measured ones are defined. Changes within a host were good to 28%, and those over 0.1 eV had the right sign in 96% of pairs. Ten phonon energies were 37% too low, largely as they leave out the ions beyond the cell.", "light": "Missed. All 16 energies were too low, by 0.45 eV on average (17%; DD-r²SCAN's missed by 12% and HISS's by 11%) and by up to 1.3 in ZnO, though changes over 0.2 eV within a host all had the right sign. Ten widths in GaN were within 11% on average, but their order was unreliable.", "cross_sections": "Missed badly. 30 of 44 got a value. The 16 that release under three times their relaxation energy were off by a median factor of 10, and by up to 10⁵. The other 14 were off by a median factor of about 6,000, and by up to 10¹⁰ or more, nearly all too low, as were all 7 at attractive centres.", "barriers": "Missed. The cross-sections' own had a value for only 11, which missed by 0.02 eV on average, or as much as their size. Of the 16 classical barriers on the curves, 8 were under 0.1 eV, and the rest were 0.12 to 2.3 eV. So a high barrier or a small cross-section here doesn't show that the real capture is slow."}, "known_error": "A random sample, of 69 levels of 25 defects, was repeated in HSE06 in a cell about twice as large, at one k-point. In gaps over 2 eV the levels moved by 0.3% of the gap on average, the relaxation energies by 1.5% of their mean and the barriers by 5% of theirs. In narrower gaps those were 1.3%, 7% and 27%, the last mostly in a few cases. Cross-sections typically moved under twofold, but at worst by over 10⁵ (in Ge). By the later, fuller set of those repeats, about one in nine distances between the minima, and one in seven Huang–Rhys factors, moved by 10% or more. Searching 26 crossings in all coordinates changed their barriers by about 20% of their mean, and lowered 5 by over 0.1 eV. In a small cell, VASP's HSE06 repeated 172 sums of the two relaxation energies to 0.3% of their mean in the wider gaps, and to 0.5% in the narrower. In one more it ended in another electronic state, and was 55% higher. A barrier that rests on an extended curve is rough. Searching 61 defects again, with three times the random moves, found a lower state at 7 of their 183 stable charges (4%).", "definitions": "Q is the mass-weighted distance along the straight line from the higher charge's minimum (x = 0) to the lower's (x = 1). A charge's relaxation energy is its energy at the other's structure above its own minimum. Its phonon energy is from the cell's curvature along Q about that minimum, and its Huang–Rhys factor counts the phonons in its relaxation. A barrier on the curves is the least classical energy at which the two states meet, with the carrier at its band's edge. Tunnelling or a crossing off the line can make a real activation energy far lower, and a repulsive centre's field adds to it. Marcus's is (released − λ)²/4λ, for the mean relaxation energy λ, where the two are within twofold. A capture is inverted if it releases more than the final charge's relaxation energy. Light's energies are vertical ones, between the level and that band's edge. They're given where they lie in the gap and both charges keep the carrier on the defect, and don't show that it glows. A width is at half height, for a Gaussian. It takes one vibration along the line for all those in the cell, and so is narrower than they would give wherever soft and stiff ones both take part. A cross-section is for direct capture by many phonons alone, into one final structure, and is the coefficient over √(3kT/m), with the density-of-states mass. It leaves out capture through excited or hydrogen-like states, other vibrations, Auger capture and light, so a real one can be far larger. The carrier is taken to be in its band, though many oxides trap holes by themselves. A host's atom between the sites, with an empty site beside it, has sometimes just swung aside by about 1 Å, with its bonds whole. A small v is a vacancy.", "notes_with_values_in_HSE06_unless_they_name_another_method": ["Some of these results are doubtful; see the notes after them."], "band_gap_eV": {"HSE06": 3.21, "DD-r²SCAN": 3.69, "HISS": 4.06, "r²SCAN": 2.36}, "level_above_valence_band_eV": {"HSE06": 1.96, "DD-r²SCAN": 2.21, "HISS": 2.37, "r²SCAN": 1.42}, "distance_between_the_minima_u½Å": {"HSE06": 3.15, "DD-r²SCAN": 3.18, "HISS": 3.29, "r²SCAN": 3.08}, "longest_move_of_an_atom_Å": {"HSE06": 0.3, "DD-r²SCAN": 0.3, "HISS": 0.31, "r²SCAN": 0.29}, "part_of_each_relaxation_energy_from_ions_beyond_the_cell_eV": 0.14, "states": [{"charge": 1, "net_spin_μB": 1, "structure_in_HSE06": "One As lies on a 4-fold site of N, with 4 Ga at 2.27 to 2.31 Å. One F lies 0.60 Å from a 4-fold site of N, with 4 Ga at 1.99 to 2.54 Å. Those two atoms are 3.29 Å apart.", "relaxation_energy_eV": {"HSE06": 0.96, "DD-r²SCAN": 1.0, "HISS": 1.09, "r²SCAN": 0.87}, "phonon_energy_meV": {"HSE06": 24, "DD-r²SCAN": 25, "HISS": 25, "r²SCAN": 24}, "Huang_Rhys_factor": {"HSE06": 35.0, "DD-r²SCAN": 36.0, "HISS": 39.0, "r²SCAN": 32.0}}, {"charge": 0, "net_spin_μB": 0, "structure_in_HSE06": "One As lies on a 4-fold site of N, with 4 Ga at 2.28 to 2.33 Å. One F lies 0.85 Å from a 4-fold site of N, with 3 Ga at 1.91 to 2.48 Å. Those two atoms are 3.22 Å apart. Of the host's other atoms, these have drawn together: Ga–Ga from 3.18 to 2.50 Å.", "relaxation_energy_eV": {"HSE06": 1.04, "DD-r²SCAN": 1.09, "HISS": 1.2, "r²SCAN": 0.95}, "phonon_energy_meV": {"HSE06": 32, "DD-r²SCAN": 32, "HISS": 33, "r²SCAN": 31}, "Huang_Rhys_factor": {"HSE06": 30.0, "DD-r²SCAN": 31.0, "HISS": 34.0, "r²SCAN": 27.0}}], "electron_capture": {"reaction": "As_N–F_N(+1) + e⁻ → As_N–F_N(0)", "centre": "attractive", "energy_released_eV": {"HSE06": 1.25, "DD-r²SCAN": 1.48, "HISS": 1.69, "r²SCAN": 0.95}, "barrier_on_the_curves_eV": {"HSE06": 0.01, "DD-r²SCAN": 0.04, "HISS": 0.06, "r²SCAN": 0.0}, "Marcus's_barrier_eV": {"HSE06": 0.02, "DD-r²SCAN": 0.05, "HISS": 0.06, "r²SCAN": 0.0}, "emitted_light_eV": {"HSE06": 0.21, "DD-r²SCAN": 0.39, "HISS": 0.49}, "absorbed_light_that_frees_the_carrier_eV": {"HSE06": 2.21, "DD-r²SCAN": 2.48, "HISS": 2.78, "r²SCAN": 1.82}, "doubts_on_the_cross_section": "A value over 2.1e-13 cm² passes what s-wave scattering allows at 300 K, so it only shows that the capture is very fast.", "direct_multiphonon_cross_section_at_300_K_cm²": {"HSE06": 9.1e-13, "DD-r²SCAN": 4.1e-13, "HISS": 2.7e-13, "r²SCAN": 1.1e-12}, "its_range_among_the_hybrids_in_decades": 0.5, "in_HSE06": {"coupling_eV_per_u½Å": 0.12, "coupling_taken_at": "As_N–F_N(0)", "Sommerfeld_factor_at_300_K": 7.4, "coefficient_at_300_K_cm³_per_s": 2.4e-05, "cross_section_cm²": {"150 K": 1.7e-12, "450 K": 6.1e-13}, "its_activation_energy_near_300_K_eV": -0.02}}, "hole_capture": {"reaction": "As_N–F_N(0) + h⁺ → As_N–F_N(+1)", "centre": "neutral", "energy_released_eV": {"HSE06": 1.96, "DD-r²SCAN": 2.21, "HISS": 2.37, "r²SCAN": 1.42}, "barrier_rests_on_an_extended_curve_in": "HSE06, DD-r²SCAN, HISS and r²SCAN", "Marcus's_barrier_eV": {"HSE06": 0.23, "DD-r²SCAN": 0.32, "HISS": 0.33, "r²SCAN": 0.07}, "emitted_light_eV": {"HSE06": 1.0, "DD-r²SCAN": 1.21, "HISS": 1.28, "r²SCAN": 0.54}, "its_width_at_0_K_eV": {"HSE06": 0.43, "DD-r²SCAN": 0.43, "HISS": 0.45, "r²SCAN": 0.4}, "absorbed_light_that_frees_the_carrier_eV": {"HSE06": 3.0, "DD-r²SCAN": 3.3, "HISS": 3.57}, "direct_multiphonon_cross_section_at_300_K_cm²": {"HSE06": 1.2e-18, "DD-r²SCAN": 4.6e-20, "HISS": 3.6e-20, "r²SCAN": 3.4e-16}, "its_range_among_the_hybrids_in_decades": 1.5, "in_HSE06": {"coupling_eV_per_u½Å": 0.014, "coupling_taken_at": "As_N–F_N(+1)", "Sommerfeld_factor_at_300_K": 1.0, "coefficient_at_300_K_cm³_per_s": 1.2e-11, "cross_section_cm²": {"150 K": 4e-19, "450 K": 3.8e-18}, "its_activation_energy_near_300_K_eV": 0.06}}, "agreement_between_methods": {"the_level_lies": {"in the gap's upper half": "HSE06, DD-r²SCAN, HISS and r²SCAN"}, "the_lower_barrier_on_the_curves_is": {"the electron's": "HSE06, DD-r²SCAN, HISS and r²SCAN"}, "the_electron's_capture_is": {"inverted": "HSE06, DD-r²SCAN and HISS", "not inverted": "r²SCAN"}, "the_hole's_capture_is": {"inverted": "HSE06, DD-r²SCAN, HISS and r²SCAN"}, "range_of_λ_among_the_hybrids_as_percent_of_its_mean": 14}, "atoms_in_HSE06": {"orbital_that_takes_the_carrier": "By Löwdin's projections at x = 0.5 and one k-point, which can make like atoms differ, it has 30% on Ga5 (mostly p), 19% on Ga6 (mostly p), 6% on N5 (mostly p) and 6% on N4 (mostly p), and 6% on the half of the atoms that is furthest from the defect.", "bonds_and_near_distances_that_change_most_Å_from_+1_to_0": ["Ga5–Ga6 2.906 → 2.498", "Ga2–F1 2.011 → 1.923", "Ga6–N1 1.937 → 2.025", "Ga1–F1 1.991 → 1.911", "Ga5–N3 1.924 → 1.990", "Ga5–N2 1.920 → 1.981"], "columns": "atom | place at x = 0, in Å from the defect's middle | move to x = 1, in Å | moments at x = 0 and 1, in μB | Bader charges likewise", "nearest_atoms": ["As1 | -1.62 0.23 0.16 | 0.06 0.04 0.03 | 0.03 0.00 | -1.02 -1.02", "F1 | 1.62 -0.23 -0.16 | -0.09 -0.23 -0.17 | 0.08 0.00 | -0.86 -0.85", "Ga1 | 1.35 -1.92 0.86 | -0.01 -0.02 0.00 | 0.01 0.00 | 1.73 1.74", "Ga2 | 1.35 0.17 -2.11 | -0.01 -0.02 -0.04 | 0.01 0.00 | 1.74 1.75", "Ga3 | -1.83 -1.90 0.91 | 0.01 0.03 -0.02 | 0.00 0.00 | 1.50 1.48", "Ga4 | -1.82 0.20 -2.11 | 0.00 0.00 0.04 | 0.00 0.00 | 1.52 1.50", "Ga5 | 0.11 1.43 1.04 | 0.21 -0.04 -0.04 | 0.29 0.00 | 1.11 0.92", "Ga6 | 3.01 1.25 0.90 | -0.19 0.01 0.01 | 0.16 0.00 | 1.53 1.28", "Ga7 | -3.57 1.23 0.89 | 0.03 -0.01 -0.01 | 0.01 0.00 | 1.50 1.49", "N1 | 4.49 0.22 0.19 | -0.07 0.02 0.02 | 0.00 0.00 | -1.67 -1.67", "N2 | -0.18 3.11 0.16 | 0.01 0.00 0.00 | 0.06 0.00 | -1.67 -1.68", "N3 | -0.21 1.17 2.92 | 0.01 -0.01 -0.01 | 0.06 0.00 | -1.67 -1.68", "N4 | 2.97 3.01 0.15 | 0.03 0.05 0.00 | 0.06 0.00 | -1.67 -1.69", "N5 | 2.97 1.12 2.81 | 0.03 0.02 0.06 | 0.06 0.00 | -1.67 -1.69"]}, "curves_in_HSE06": {"columns": "x | Q in u½Å | the cell's energy in eV above its own minimum, of As_N–F_N(+1) | of As_N–F_N(0). Brackets mark a point that the curve leaves out, as one charge's electrons are changing their state there or before it, and a dash one that wasn't obtained.", "points": ["-2.67 | -8.41 | 2.891 | –", "-1.68 | -5.29 | 1.243 | (2.904)", "-0.98 | -3.07 | 0.544 | (2.209)", "-0.43 | -1.36 | 0.122 | 1.539", "0.00 | 0.00 | 0.000 | 0.899", "0.25 | 0.79 | 0.046 | 0.550", "0.50 | 1.57 | 0.192 | 0.264", "0.75 | 2.36 | 0.445 | 0.071", "1.00 | 3.15 | 0.815 | 0.000", "1.36 | 4.27 | 1.562 | 0.169", "1.66 | 5.24 | (2.333) | 0.630", "1.96 | 6.17 | – | 1.435", "2.25 | 7.08 | – | 2.646"]}, "host_crystal": {"primitive_cell_Å": ["3.1839 0.0000 0.0000", "-1.5920 2.7574 0.0000", "0.0000 0.0000 5.1846"], "supercell_matrix": [[3, -1, 1], [-2, -3, 2], [1, -2, -2]], "nearest_image_Å": 12.6, "means_over_directions_in_r²SCAN": {"optical_permittivity": 5.43, "static_permittivity": 9.95, "mean_longitudinal_optical_phonon_meV": 91}, "masses_of_one_band_and_valley_in_HSE06": {"electron": {"density_of_states": 0.2, "harmonic_mean": 0.2}, "hole": {"density_of_states": 1.4, "harmonic_mean": 0.51}}}, "notes_on_the_results": {"notes_with_values_in_HSE06_unless_they_name_another_method": ["As_N–F_N(+1) is never the lowest charge (a negative U), by at least 0.25 eV: +2 and 0 are equal at 2.22 eV from the valence band's edge."]}, "run_times": ["HSE06 relaxation and search for lower electronic states in our DFT code, 3 runs (156 atoms): 22 to 42 s each on one H100.", "HSE06 in our DFT code: both charges' relaxations, the points of both curves, and the searches for lower electronic states (156 atoms): 168 s on one H100.", "HSE06 relaxation of the perfect supercell, and band edges in the primitive cell, in our DFT code (156 atoms): 16 s on one H200.", "HSE06 electron–phonon couplings with the band edges in our DFT code (156 atoms): 159 s on one H100.", "DD-r²SCAN in our DFT code: both charges' relaxations, the points of both curves, and the searches for lower electronic states (156 atoms): 230 s on one H100.", "DD-r²SCAN relaxation of the perfect supercell, and band edges in the primitive cell, in our DFT code (156 atoms): 23 s on one H200.", "HISS in our DFT code: both charges' relaxations, the points of both curves, and the searches for lower electronic states (156 atoms): 223 s on one H100.", "HISS relaxation of the perfect supercell, and band edges in the primitive cell, in our DFT code (156 atoms): 27 s on one H200.", "r²SCAN in our DFT code: both charges' relaxations, the points of both curves, and the searches for lower electronic states (156 atoms): 917 s on 32 vCPUs (AMD EPYC 9755).", "r²SCAN relaxation of the perfect supercell, and band edges in the primitive cell, in our DFT code (156 atoms): 24 s on 32 vCPUs (AMD EPYC)."]}